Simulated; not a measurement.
{"formula": "RbVO2(IO3)2", "space_group": "P-1", "property": "Seebeck coefficient against doping and temperature", "of": {"carriers": "electrons"}, "method": {"name": "Boltzmann equation at a constant relaxation time, on HSE06's bands with spin–orbit coupling, as our own script fitted them to its levels and r²SCAN's", "program": "The DFT code and BoltzTraP2 26.3.1", "known_error": "In our only tests with gaps over 1 eV in r²SCAN, on three oxides and TiCoSb, whose gaps reach 2.2 eV, it fell short of all 14 measured coefficients, typically by a third. Our checks add no k-points between the lines that a note describes, so a value can occasionally be off by several times what they show, above all where many bands cross near an edge, as in a supercell."}, "notes": ["Each mass is that of one parabolic band with as many electrons and the same conductivity or Seebeck coefficient.", "While one sign of carrier conducts, the coefficient depends on how the relaxation time changes with energy, and not on its length. The second set of values has scattering in proportion to the density of states, which in doped crystals missed measurements by more, nearly always falling short, and sometimes had the wrong sign.", "The highest power factor is sought among the dopings of 10¹⁷ to 10²¹ per cm³ that give the coefficient the carriers' own sign, and leave the Fermi level within 0.5 eV of the gap.", "Doping only moves the Fermi level in the static crystal's bands, which is crude at 10²¹ per cm³. Phonon drag and polarons are left out, and whether the crystal can be so doped or so heated isn't calculated.", "The remaining notes are on the crystal's structure and ground state.", "In a chromate or an alkali metal's vanadate, the gap in r²SCAN can be too wide, as four were by 15 to 23% in our tests."], "caution": "Some of these results are doubtful; see the notes after them.", "values": {"net_doping_per_cm3": [1e+18, 1e+19, 1e+20, 1e+21], "seebeck_coefficient_microvolt_per_K": {"300 K": [-712, -513, -315, -118], "600 K": [-760, -561, -362, -162], "900 K": [-785, -587, -388, -188]}, "seebeck_coefficient_with_scattering_by_density_of_states_microvolt_per_K": {"300 K": [-707, -508, -309, -101], "600 K": [-752, -554, -355, -156], "900 K": [-793, -595, -397, -201]}, "seebeck_coefficient_by_axis_microvolt_per_K": {"best conducting": {"300 K": [-715, -516, -317, -114], "600 K": [-755, -557, -358, -156], "900 K": [-780, -581, -382, -182]}, "second": {"300 K": [-701, -503, -307, -139], "600 K": [-781, -583, -385, -189], "900 K": [-809, -611, -412, -212]}, "third": {"300 K": [-668, -469, null, null], "600 K": [null, null, null, null], "900 K": [null, null, null, null]}}, "conductivity_over_relaxation_time_1e18_per_ohm_m_s": {"300 K": [0.0044, 0.044, 0.44, 3.9], "600 K": [0.0033, 0.033, 0.32, 2.9], "900 K": [0.0025, 0.025, 0.24, 2.2]}, "conductivity_over_relaxation_time_by_axis_1e18_per_ohm_m_s": {"best conducting": {"300 K": [0.011, 0.11, 1.1, 9.7], "600 K": [0.0079, 0.079, 0.78, 6.9], "900 K": [0.0058, 0.058, 0.57, 5.1]}, "second": {"300 K": [0.0023, 0.023, 0.22, 1.8], "600 K": [0.0018, 0.018, 0.18, 1.7], "900 K": [0.0015, 0.015, 0.15, 1.4]}, "third": {"300 K": [0.00022, 0.0022, null, null], "600 K": [null, null, null, null], "900 K": [null, null, null, null]}}, "fermi_level_above_the_conduction_band_bottom_eV": {"300 K": [-0.17, -0.11, -0.04, 0.04], "600 K": [-0.37, -0.25, -0.13, 0.0], "900 K": [-0.6, -0.42, -0.24, -0.05]}, "conductivity_mass_in_electron_masses": {"300 K": [6.4, 6.4, 6.5, 7.3], "600 K": [8.6, 8.6, 8.7, 9.7], "900 K": [11, 11, 12, 13]}, "seebeck_mass_in_electron_masses": {"300 K": [5.4, 5.4, 5.3, 4.4], "600 K": [3.9, 3.9, 3.9, 3.4], "900 K": [3.2, 3.2, 3.2, 2.9]}, "highest_power_factor_over_relaxation_time_1e10_W_per_m_K2_s": {"300 K": 6.4, "600 K": 7.9, "900 K": 7.8}, "doping_at_that_power_factor_per_cm3": {"300 K": 5e+20, "600 K": 7e+20, "900 K": 9e+20}, "seebeck_coefficient_at_that_power_factor_microvolt_per_K": {"300 K": -182, "600 K": -192, "900 K": -198}, "gap_of_these_bands_eV": 4.23}, "structure": {"cell": {"a": 5.257, "b": 8.072, "c": 9.783, "alpha": 71.81, "beta": 91.01, "gamma": 88.88}, "sites": [["Rb", "2i", 0.2375, 0.3059, 0.4163], ["V", "2i", 0.2641, 0.8658, 0.8025], ["I", "2i", 0.1781, 0.3523, 0.9413], ["I", "2i", 0.2439, 0.8685, 0.2673], ["O", "2i", 0.0131, 0.0289, 0.6595], ["O", "2i", 0.0688, 0.1745, 0.1006], ["O", "2i", 0.1279, 0.5369, 0.1133], ["O", "2i", 0.1774, 0.2353, 0.8097], ["O", "2i", 0.2782, 0.6718, 0.4137], ["O", "2i", 0.304, 0.684, 0.7661], ["O", "2i", 0.424, 0.85, 0.9509], ["O", "2i", 0.5016, 0.0103, 0.671]], "relaxed_in": "r²SCAN", "starting_structure": "a measured one from the Crystallography Open Database"}, "ground_state": {"method": "r²SCAN", "program": "dft", "energy_above_hull_meV_per_atom": 0, "magnetic_order": "none"}, "notes_on_the_results": {"notes": ["The electrons are so heavy that they may hop rather than move in bands, which the calculation assumes.", "The bands are r²SCAN's, corrected by a fit to HSE06's own levels at 38 k-points. Near the edges the fit misses a point that is left out of it by about 3 meV, on average.", "The bands have a gap of 4.23 eV, against a gap of 3.10 eV in r²SCAN with spin–orbit coupling.", "Within 0.3 eV of their bottom, the conduction bands have minima at Γ (one valley), at the zone-boundary point k = (0, 0, 0.5) (one valley, 0.07 eV higher) and at the zone-boundary point k = (0, 0.5, 0.5) (one valley, 0.25 eV higher). Here k is in the reciprocal axes of the conventional cell. Valleys with a barrier of under 15 meV between them count as one. Where two bands cross, the interpolation can make the crossing look like a valley.", "The sums count the calculated bands' states within 1.2 eV of the band edges, with BoltzTraP2's limit on the Fermi function's argument (fd._FD_XMAX) set to 60. For the second set, our script finds the mean squared velocity at each energy in bins of 0.005 meV, on up to eight randomly shifted k-meshes.", "BoltzTraP2 interpolated the bands from 418 k-points that symmetry leaves distinct, and misses further points near the edges by about 1 meV. The crystal's lattice planes lie up to 9.3 Å apart, so each k-point near a band edge was put on a line of 16 across the zone, at right angles to those planes. As a check, the sums were repeated with lines of half as many, and with a Fourier series that is smoother from one line to the next, each time with other random shifts. That changes the given tables of Seebeck coefficients and conductivities by 3% or less, with a coefficient's size taken as at least 86 μV/K and at most 500. The values along an axis are null wherever it conducts under 2% as well as the best, since the fit's errors of a few meV can exceed the bands' own dispersion along it.", "The values without an axis are for grains of all orientations side by side. In so low a symmetry the axes are the conductivity's principal ones, which are found anew at each doping and temperature. It can conduct under 5% as well along the third as it does at best, so the coefficient there is of little use."]}, "run_times": {"this_property": ["r²SCAN+SOC single point with band energies, 5 runs (24 atoms, 30 k-points): from 36 s (bands at 43 k-points) to 97 s (bands at 70 k-points) on 16 vCPUs, summing to 4.7 min.", "Gaussian-process model of a hybrid's correction to the bands, 3 runs: 1 to 2 s each on 4 vCPUs, summing to 5 s.", "HSE06+SOC single point with band energies, 4 runs (24 atoms, 12 k-points, light settings): from 3.2 min (bands at 6 k-points) to 4.4 min (bands at 9 k-points) on 32 vCPUs (Intel Xeon), summing to 15 min.", "r²SCAN+SOC single point with band energies, 4 runs (24 atoms, 30 k-points): from 97 s (bands at 65 k-points) to 3.4 min (bands at 66 k-points) on 16 vCPUs (Intel Xeon), summing to 9.3 min.", "BoltzTraP2, band interpolation and Boltzmann transport, 3 runs (24 atoms): from 15 s (20 bands, 210 irreducible k-points) to 28 s (21 bands, 418 irreducible k-points) on 4 vCPUs (AMD EPYC), summing to 66 s.", "BoltzTraP2, band interpolation and search for valleys (24 atoms, 21 bands, 162 irreducible k-points): 3 s on 4 vCPUs (AMD EPYC).", "Together these used 12 vCPU-hours."]}}